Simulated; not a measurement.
{"formula": "FePd4Au3", "space_group": "P4/mmm", "property": "optical response and colour of a metal", "method": {"name": "r²SCAN", "program": "dft", "known_error": "In our tests on 21 metals, its reflectance near 633 nm missed the measured one by 4 percentage points in the median, but by 19 to 28 in copper, TiN and AuAl₂, and in an earlier test by 38 in VN."}, "notes": ["The spectrum is that of independent particles, without local fields or spin–orbit coupling. The free electrons' damping isn't calculated, but taken as 0.1 eV. The transitions between bands are smeared by 0.1 eV, and their lifetimes, which would smooth peaks and dips, are left out.", "A reflectance is a flat surface's at normal incidence, and the colour is that of its mirror reflection in daylight. They and ε are means over polarisations. The film is free-standing and has that mean ε, and the sunlight is AM1.5G. The sphere is far smaller than the wavelength, and a value for a range is a mean over photon energy.", "r²SCAN puts the filled d bands of Au too high, so any transitions from them begin too low, in a true metal by some tenths of an eV. These are the figures of the magnetic order that is given, and can change much with that order. The plasma energy and colour can be far off if the moments are false.", "The lowest plasmon is taken as the first energy at which ε₁ rises through zero with an ε₂ under 2, or under 5 if that zero is sharp.", "The remaining notes are on the crystal's structure and ground state.", "r²SCAN can give a metal moments that are too large, or that the real one lacks, and can choose the wrong order."], "structure": {"cell": {"a": 4.047, "c": 7.631}, "sites": [["Fe", "1a", 0, 0, 0], ["Pd", "4i", 0, 0.5, 0.2377], ["Au", "1b", 0, 0, 0.5], ["Au", "1c", 0.5, 0.5, 0], ["Au", "1d", 0.5, 0.5, 0.5]], "relaxed_in": "r²SCAN", "starting_structure": "a guess, made by putting other elements into another crystal's structure, and relaxing or resizing it with learned potentials"}, "values": {"unscreened_plasma_energy_of_free_electrons_eV": 5.16, "least_unscreened_plasma_energy_over_polarisations_eV": 4.89, "polarisation_of_plasmon_and_onset": "none, as they are those of the mean ε", "lowest_plasmon_eV": null, "interband_onset_eV": null, "reflectance_percent": {"450 nm": 60, "550 nm": 65, "633 nm": 67, "650 nm": 68}, "permittivity_at_633_nm": {"ε1": -12, "ε2": 22}, "interband_ε2": {"0.5 eV": 38, "0.75 eV": 51, "1 eV": 56, "1.25 eV": 46, "1.5 eV": 32, "2 eV": 21, "3 eV": 11, "5 eV": 4.9}, "plasmonic_quality_−ε1/ε2_at_633_nm": 0.56, "colour_CIELAB": {"L*": 84, "a*": 0, "b*": 4, "C*": 4}, "sunlight_absorbed_by_an_opaque_piece_percent": 32, "daylight_through_a_10_nm_film_percent": 22, "width_of_hyperbolic_range_eV": 0.0, "absorption_of_a_small_sphere_in_water_um2_per_um3": {"400 to 700 nm": 17, "700 to 1350 nm": 3.5}, "mean_interband_ε2_from_800_to_2500_nm": 47}, "ground_state": {"method": "r²SCAN", "program": "dft", "energy_above_hull_meV_per_atom": 0, "magnetic_order": "ferromagnetic"}, "notes_on_the_results": {"notes": ["The free electrons' plasma energy is 5.16 eV (5.3 across c and 4.9 along c). The mean ε₁ first rises through zero at 7.10 eV, but with an ε₂ of 3.5 that is too damped to count as a plasmon. With such a loss a zero counts only if its width is under a fifth of its energy, and this one's width is more than that energy. The mean ε has no plasmon up to 24 eV.", "Up to 8 eV, the mean ε₂ of the transitions between bands has a local peak of 56 at 1.0 eV. It is already over 1 at 0.3 eV, the lowest energy that is looked at, so no onset is given.", "At 633 nm, depending on the polarisation, it reflects 66% across c and 70% along c, a contrast of 4 points.", "The absorption of a small sphere of it in water has no strong, clear peak between 0.5 and 5 eV, but rises to 93 μm² per μm³ by 5 eV. The sphere's plasmon needs ε₁ near −3.5 and a small ε₂.", "From 0.86 eV to 1.04 eV, ε₁ is negative for one polarisation and positive for another, and that is the widest of several such stretches. But to count as hyperbolic it has to be larger in size than ε₂ in both, and no such range is 0.05 eV wide. Within that stretch it comes nearest at 0.96 eV, where ε is −7.6 + 57i across c and 2.2 + 63i along c."]}, "run_times": {"this_property": ["r²SCAN single point with independent-particle optics (8 atoms, 720 k-points, 180-point k-mesh for the optics, 140 bands, k·p interpolation between the k-points, spin-polarised): 2.5 min on 4 vCPUs (AMD EPYC)."]}}